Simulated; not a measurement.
{"formula": "CaPd3Bi", "space_group": "Imma", "property": "relaxed structure and formation energy", "method": {"name": "r²SCAN", "program": "dft", "known_error": "On compounds other than oxides and halides in our tests, it missed measured formation enthalpies by 0.06 eV per atom and volumes by 1.6% on average. Its competing phases and elements may have used any of our builds. Put on one zero, their energies agreed within 0.13 meV per atom in nine of ten, but about one magnetic run in fifty ended in another state."}, "notes": ["A learned potential took the relaxation's first steps, and DFT finished it. No distortion of lower symmetry was looked for, except any that an order of spins or orbitals brings, so the crystal may be unstable against one.", "The values with spin–orbit coupling rest on a further run, with no atom moved. All the others leave it out. In our tests on four compounds of Pb, formation energies lay 0.12 eV per atom below measured enthalpies on average without the coupling, and 0.03 below with it.", "The hull is built from a list of measured and predicted phases of these elements, in the same method. Most of those were relaxed by a learned potential and then loosely by DFT, which in a few left the potential's cell as it was.", "In our tests the cohesive energies of 22 transition metals missed by 0.4 eV per atom on average, and a compound carries its elements' errors in proportion.", "Without spin–orbit coupling, which lowers free atoms of Tl, Pb, Bi and Po, the cohesive energy is too high.", "The states at the Fermi level are averaged over about 0.1 eV.", "A label such as Pd1 counts that element's sites, in the structure's order.", "The formation energy is relative to fcc Ca, fcc Pd (ferromagnetic in r²SCAN, unlike the real metal; the moments lower that metal by about 10 meV per Pd atom) and rhombohedral Bi.", "Our list of phases has no other structure of this formula, so none was compared."], "values": {"formation_energy_eV_per_atom": -0.488, "energy_above_hull_meV_per_atom": 75, "cohesive_energy_eV_per_atom": 3.82, "band_gap_eV": 0.0, "states_at_fermi_level_per_eV_per_atom": 0.33, "unenhanced_sommerfeld_coefficient_mJ_per_K2_per_mol_of_atoms": 0.79, "density_g_per_cm3": 9.21, "volume_Å3_per_atom": 20.49, "magnetic_order": "none", "formation_energy_with_spin_orbit_eV_per_atom": -0.46, "band_gap_with_spin_orbit_eV": 0.0, "states_at_fermi_level_with_spin_orbit_per_eV_per_atom": 0.35, "dimensions_of_bonding": 3, "is_polar": false, "nearest_neighbours_Å": {"Pd–Bi": 2.71, "Ca–Pd": 2.86}, "neighbours": {"Ca": "7 Pd (1 at 2.86, 4 at 3.04 and 2 at 3.38 Å) and 4 Bi at 3.41 Å", "Pd1": "2 Bi at 2.71 Å, 3 Ca (1 at 2.86 and 2 at 3.38 Å) and 6 Pd (4 at 2.88 and 2 at 2.94 Å)", "Pd2": "2 Bi at 2.76 Å, 5 Pd (2 at 2.78, 2 at 2.88 and 1 at 2.94 Å) and 2 Ca at 3.04 Å", "Bi": "6 Pd (2 at 2.71 and 4 at 2.76 Å) and 4 Ca at 3.41 Å"}, "shortest_distances_of_other_pairs_Å": {"Bi–Bi": 3.95, "Ca–Ca": 3.95}, "lowest_mixture_of_other_formulas": [{"formula": "Ca2Pd9Bi3", "space_group": "Cmcm", "share_of_atoms": 0.7, "formation_energy_eV_per_atom": -0.474, "structure_is_by_analogy": true}, {"formula": "CaPd2", "space_group": "Fd-3m", "share_of_atoms": 0.15, "formation_energy_eV_per_atom": -0.716, "structure_is_from": "the Materials Project"}, {"formula": "CaPdBi", "space_group": "Pnma", "share_of_atoms": 0.15, "formation_energy_eV_per_atom": -0.82, "structure_is_from": "the Materials Project"}], "energy_above_that_mixture_meV_per_atom": 75}, "structure": {"cell": {"a": 5.56, "b": 7.903, "c": 9.325}, "sites": [["Ca", "4e", 0, 0.25, 0.4936], ["Pd", "4e", 0, 0.25, 0.8007], ["Pd", "8g", 0.25, 0.0642, 0.25], ["Bi", "4a", 0, 0, 0]], "relaxed_in": "r²SCAN", "before_relaxation": {"source": "a calculated one from the Alexandria database", "space_group": "Imma", "cell": {"a": 5.614, "b": 7.919, "c": 9.441}, "sites": [["Ca", "4e", 0, 0.25, 0.4947], ["Pd", "4e", 0, 0.25, 0.7997], ["Pd", "8g", 0.25, 0.0653, 0.25], ["Bi", "4a", 0, 0, 0]]}}, "notes_on_the_results": {"notes": ["No lower state came from starting with parallel spins."]}, "run_times": {"relaxation_and_ground_state": ["The learned potential PET-MAD, first guess at the structure, which DFT may not use (10 atoms): 11 s on 4 vCPUs (AMD EPYC).", "r²SCAN single point, 5 runs (10 atoms): from 11 s (45 k-points, spin-polarised) to 28 s (500 k-points) on 4 vCPUs (Intel Xeon), summing to 93 s.", "r²SCAN relaxation, 2 runs (10 atoms): 12 s (192 k-points, 5 steps) and 16 s (500 k-points, 4 steps) on 16 vCPUs (Intel Xeon).", "r²SCAN single point with band energies (10 atoms, 256 k-points, bands at 182 k-points): 20 s on 16 vCPUs (Intel Xeon).", "r²SCAN single point with density of states (10 atoms, 128 k-points, 1,024-point k-mesh for the density of states): 26 s on 16 vCPUs (Intel Xeon).", "r²SCAN+SOC single point with density of states (10 atoms, 128 k-points, 1,024-point k-mesh for the density of states): 67 s on 16 vCPUs (Intel Xeon).", "Together these used 45 vCPU-minutes."]}}